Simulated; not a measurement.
{"formula": "Na2CeTeO6", "space_group": "R-3", "property": "spin–orbit splittings at the band edges", "method": {"name": "r²SCAN with spin–orbit coupling", "program": "dft", "known_error": "In our tests on 11 semiconductors with no atom heavier than tellurium, r²SCAN's split-off energies were typically 5% under the measured ones (in Carrier and Wei, arXiv:cond-mat/0403409), while its gaps are usually too narrow, and its spin splittings have had only one test against measurement (Sakano et al., arXiv:1205.3005)."}, "notes": ["The bands, and so the gap, were made self-consistent with spin–orbit coupling, with no atom moved.", "The crystal has an inversion, which with time reversal keeps every level twofold, so no band's spins are split.", "Coordinates of k are in the reciprocal axes of the conventional cell.", "The remaining notes are on the crystal's structure and ground state.", "The gap in r²SCAN is typically 20 to 30% too narrow, by our tests."], "structure": {"cell": {"a": 5.706, "c": 14.038}, "sites": [["Na", "6c", 0, 0, 0.2597], ["Ce", "3a", 0, 0, 0], ["Te", "3b", 0, 0, 0.5], ["O", "18f", 0.0306, 0.4296, 0.2459]], "relaxed_in": "r²SCAN", "starting_structure": "a calculated one from the Alexandria database"}, "values": {"r²SCAN_gap_without_the_coupling_eV": 2.27, "r²SCAN_gap_with_the_coupling_eV": 2.18, "valence_top_at": "zone-boundary point k = (0.5, 0, 0.5)", "conduction_bottom_at": "zone-boundary point k = (0, 0, 1.5)", "valence_spin_splitting_meV": 0, "valence_spin_splitting_coefficient_α_eV_Å": 0, "conduction_spin_splitting_meV": 0, "conduction_spin_splitting_coefficient_α_eV_Å": 0}, "ground_state": {"method": "r²SCAN", "program": "dft", "energy_above_hull_meV_per_atom": 21, "magnetic_order": "none"}, "notes_on_the_results": {"notes": ["Without the coupling, neither edge is a threefold level that lies clear of the other bands, so no split-off energy is given."]}, "run_times": {"this_property": ["r²SCAN+SOC single point with band energies (10 atoms, 4×4×4 k-mesh, with a search for the band edges over many further k-points): 7 s on 16 vCPUs (Intel Xeon)."]}}